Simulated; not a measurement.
{"formula": "SrEuMnO4", "space_group": "I4mm", "property": "electric field gradients and quadrupole couplings", "method": {"name": "r²SCAN+U (U = 1.7 eV on Mn)", "program": "dft", "known_error": "These runs use the DFT code's usual PAW data, as the ground state did."}, "notes": ["The gradients are for atoms at rest. Vzz is the tensor's principal value of largest size. A coupling is the size of eQVzz/h, for the isotope's tabulated quadrupole moment Q (Stone, IAEA, INDC(NDS)-0833, 2021). A site's number counts its element's sites in the structure's order.", "Spin–orbit coupling is left out, which can move the gradients at and beside Eu. In our tests it moved some heavy elements' by next to nothing, and Bi's in Bi₂Se₃ by over half.", "The gradients are those of the magnetic state, whose order, uneven filling of the orbitals or slight distortion can give a site a gradient or an asymmetry that the structure's symmetry forbids. Where it makes a site's atoms differ, the largest is given. An NQR line leaves out the hyperfine field of that order, which would split it.", "The remaining notes are on the crystal's structure and ground state.", "r²SCAN puts Eu's filled 4f levels too high, which narrows the gap of a compound of divalent Eu or closes it, and its volume can be 5% too small. It also binds trivalent Eu too weakly, by about 0.6 eV for each Eu atom beyond its usual error, in our test against measurement.", "r²SCAN+U can choose the wrong magnetic order, or give one to a crystal that really has none."], "caution": "Some of these results are doubtful; see the notes after them.", "values": {"sites": {"Sr": {"Vzz_1e21_V_per_m2": -3.91, "asymmetry": 0.0, "isotope": "87Sr", "quadrupole_coupling_size_MHz": 28.8, "highest_NQR_line_MHz": 4.8}, "Eu": {"Vzz_1e21_V_per_m2": null}, "Mn": {"Vzz_1e21_V_per_m2": 3.19, "asymmetry": 0.0, "Vzz_axis": "along c (towards a neighbouring O)", "isotope": "55Mn", "quadrupole_coupling_size_MHz": 25.4, "highest_NQR_line_MHz": 7.63}, "O1": {"Vzz_1e21_V_per_m2": 5.04, "asymmetry": 0.0, "isotope": "17O", "quadrupole_coupling_size_MHz": 3.12, "highest_NQR_line_MHz": 0.936}, "O2": {"Vzz_1e21_V_per_m2": 3.75, "asymmetry": 0.0, "isotope": "17O", "quadrupole_coupling_size_MHz": 2.32, "highest_NQR_line_MHz": 0.696}, "O3": {"Vzz_1e21_V_per_m2": 8.36, "asymmetry": 0.17, "isotope": "17O", "quadrupole_coupling_size_MHz": 5.17, "highest_NQR_line_MHz": 1.54}}}, "structure": {"cell": {"a": 3.853, "c": 12.18}, "sites": [["Sr", "2a", 0, 0, 0], ["Eu", "2a", 0, 0, 0.2831], ["Mn", "2a", 0, 0, 0.6425], ["O", "2a", 0, 0, 0.4802], ["O", "2a", 0, 0, 0.8028], ["O", "4b", 0, 0.5, 0.1484]], "relaxed_in": "r²SCAN+U (U = 1.7 eV on Mn)", "starting_structure": "a calculated one, made by putting other elements into a structure from the Materials Project or the Crystallography Open Database and relaxing it with the learned potential PET-OMat"}, "ground_state": {"method": "r²SCAN+U", "program": "dft", "energy_above_hull_meV_per_atom": 0, "magnetic_order": "ferrimagnetic", "kind_of_order_is_decided_in_this_method": false}, "notes_on_the_results": {"notes": ["In 10²¹ V/m², Vzz comes out as −10.3 (asymmetry 0.00) at Eu. That isn't given as a value, since the f shell isn't half full, and this calculation can't be relied on for which of its orbitals are filled.", "At Sr, O1, O2 and O3, a coarser mesh of k-points may change the gradient by up to a quarter, or by 0.04 × 10²¹ V/m² where it is small.", "The remaining notes are on the crystal's structure and ground state.", "Its Eu has a moment of about 6 μB, which marks it as trivalent, or nearly so. The real trivalent ion has no moment in its ground state, since its orbital moment, which is left out here, cancels its spin. r²SCAN+U also puts its one empty majority-spin 4f level at or just above the Fermi level, which closes any real gap or makes it far too narrow.", "The magnetic order is undecided, since the lowest states are too close to rank with confidence.", "The Mn ions lie on a symmetry axis and, by a rough count from the net moment, may have their d level partly filled. Uniform strains that split it led to no clearly lower state, but no run started from a Jahn–Teller distortion that alternates from ion to ion. So r²SCAN+U could have missed a gap that needs such a distortion, or an order of the orbitals or charges.", "The electrons with a U may settle in several states, and this is the lowest that a search found in this cell.", "The crystal comes out as a metal with its U, which suits insulators: a U favours moments, and an order of charges or orbitals that would open a gap can be missed."]}, "run_times": {"this_property": ["r²SCAN+U single point with electric field gradients (7 atoms, 4,608 k-points, spin-polarised): 4.9 min on 4 vCPUs (Intel Xeon).", "r²SCAN+U single point with electric field gradients on a coarser k-mesh as a check (7 atoms, 2,304 k-points, spin-polarised): 94 s on 4 vCPUs (Intel Xeon).", "Together these used 26 vCPU-minutes."]}}